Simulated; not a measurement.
{"formula": "Sr6CuRu2O12", "space_group": "C2/m", "property": "relaxed structure and formation energy", "method": {"name": "r²SCAN", "program": "dft", "known_error": "On oxides and halides in our tests, it missed measured formation enthalpies by 0.07 eV per atom and volumes by 1% on average. Its competing phases and elements may have used any of our builds. Put on one zero, their energies agreed within 0.13 meV per atom in nine of ten, but about one magnetic run in fifty ended in another state."}, "notes": ["A learned potential took the relaxation's first steps, and DFT finished it. No distortion of lower symmetry was looked for, except any that an order of spins or orbitals brings, so the crystal may be unstable against one.", "The hull is built from a list of measured and predicted phases of these elements, in the same method. Most of those were relaxed by a learned potential and then loosely by DFT, which in a few left the potential's cell as it was.", "In our tests the cohesive energies of 22 transition metals missed by 0.4 eV per atom on average, and a compound carries its elements' errors in proportion.", "A label such as Sr1 counts that element's sites, in the structure's order.", "The formation energy is relative to fcc Sr (ferromagnetic in r²SCAN, unlike the real metal; the moments lower that metal by about 8 meV per Sr atom), fcc Cu, hcp Ru and O₂ molecules.", "Our list of phases has no other structure of this formula, so none was compared.", "r²SCAN binds monovalent Cu in oxides too weakly against divalent Cu and the metal, by about 0.1 eV for each Cu atom in our test against measurement. So it makes Cu₂O unstable against CuO and Cu, though the real one is stable.", "The calculation leaves out spin–orbit coupling, which is strong on Ru, and can change or remove the moments, and with them the order and any gap.", "r²SCAN can choose the wrong magnetic order, or give one to a crystal that really has none."], "caution": "Some of these results are doubtful; see the notes after them.", "values": {"formation_energy_eV_per_atom": -2.324, "energy_above_hull_meV_per_atom": 0, "cohesive_energy_eV_per_atom": 5.25, "band_gap_eV": 0.93, "density_g_per_cm3": 5.64, "volume_Å3_per_atom": 13.79, "magnetic_order": "antiferromagnetic", "kind_of_order_is_decided_in_this_method": true, "net_moment_μB_per_formula_unit": 0.0, "dimensions_of_bonding": 3, "is_polar": false, "nearest_neighbours_Å": {"Ru–O": 1.88, "Cu–O": 2.0, "Sr–O": 2.42}, "neighbours": {"Sr1, Sr2 and Sr3": "9 O at 2.42 to 2.88 Å", "Cu": "6 O (2 at 2.00 and 4 at 2.06 Å) [CuO₆ octahedron]", "Ru": "6 O at 1.88 to 2.00 Å [RuO₆ octahedron]", "O1": "2 Ru at 1.97 Å (180° apart) and 4 Sr at 2.72 Å", "O2": "1 Cu at 2.00 Å and 5 Sr at 2.42 to 2.79 Å", "O3 and O4": "1 Ru at 1.99 to 2.00 Å and 5 Sr (1 at 2.45 to 2.47 and 4 at 2.79 to 2.88 Å)", "O5": "1 Ru at 1.88 Å, 1 Cu at 2.06 Å (Ru–O–Cu 180°) and 4 Sr at 2.61 to 2.66 Å"}, "shortest_distances_of_other_pairs_Å": {"Sr–Cu": 3.22, "Sr–Ru": 3.29, "Sr–Sr": 3.53, "Ru–Ru": 3.93, "Cu–Ru": 3.94}, "lowest_mixture_of_other_formulas": [{"formula": "Sr4Ru2O9", "space_group": "P321", "share_of_atoms": 0.714, "formation_energy_eV_per_atom": -2.319, "structure_is_from": "the Materials Project"}, {"formula": "Sr2CuO3", "space_group": "Immm", "share_of_atoms": 0.286, "formation_energy_eV_per_atom": -2.317, "structure_is_from": "the Materials Project"}], "energy_above_that_mixture_meV_per_atom": -6}, "structure": {"cell": {"a": 16.701, "b": 5.567, "c": 6.819, "beta": 114.04}, "sites": [["Sr", "4i", 0.113, 0, 0.709], ["Sr", "4i", 0.2083, 0, 0.2877], ["Sr", "4i", 0.4522, 0, 0.7166], ["Cu", "2a", 0, 0, 0], ["Ru", "4i", 0.3334, 0, 0.0013], ["O", "4e", 0.25, 0.25, 0], ["O", "4i", 0.0536, 0, 0.3208], ["O", "4i", 0.2791, 0, 0.6807], ["O", "4i", 0.3854, 0, 0.3205], ["O", "8j", 0.0873, 0.2601, -0.0005]], "relaxed_in": "r²SCAN", "before_relaxation": {"source": "a guess, made by putting other elements into another crystal's structure, and relaxing or resizing it with learned potentials", "space_group": "C2/m", "cell": {"a": 16.555, "b": 5.512, "c": 6.846, "beta": 113.68}, "sites": [["Sr", "4i", 0.1114, 0, 0.7053], ["Sr", "4i", 0.208, 0, 0.2935], ["Sr", "4i", 0.4529, 0, 0.7179], ["Cu", "2a", 0, 0, 0], ["Ru", "4i", 0.329, 0, 0.0017], ["O", "4e", 0.25, 0.25, 0], ["O", "4i", 0.0517, 0, 0.3168], ["O", "4i", 0.2763, 0, 0.6776], ["O", "4i", 0.3858, 0, 0.3248], ["O", "8j", 0.0892, 0.2616, 0.0018]]}}, "notes_on_the_results": {"notes": ["Through its 9 O, Sr1 shares faces with 5 Sr, 1 Cu and 3 Ru, edges with 4 Sr, and corners with 8 Sr and 1 Cu. Through its 9 O, Sr2 shares faces with 5 Sr, 1 Cu and 3 Ru, edges with 4 Sr, and corners with 8 Sr and 1 Ru. Through its 9 O, Sr3 shares faces with 5 Sr, 2 Cu and 2 Ru, edges with 4 Sr, and corners with 8 Sr and 1 Ru. Through its 6 O, Cu shares faces with 8 Sr, and corners with 2 Sr and 4 Ru. Through its 6 O, Ru shares faces with 8 Sr, and corners with 2 Sr, 2 Cu and 2 Ru (Ru–O–Ru 180°).", "The relaxed crystal is itself among the listed phases, one built by analogy with a form of Sr₆ZnRu₂O₁₂.", "Whether the band gap is direct is left open, since the calculated cell, of 42 atoms, is nearly 6 copies of a smaller one, whose bands it folds together.", "Without a U, the gap in r²SCAN of a compound with moments on an open d shell can be several times too narrow."]}, "run_times": {"relaxation_and_ground_state": ["The learned potential PET-MAD, first guess at the structure, which DFT may not use (21 atoms): 13 s on 4 vCPUs (AMD EPYC).", "r²SCAN single point, 2 runs (21 atoms): 19 s (36 k-points, spin-polarised) and 19 s (72 k-points, light settings) on 4 vCPUs (AMD EPYC).", "r²SCAN single point, 17 runs (spin-polarised): from 13 s (21 atoms, 72 k-points, light settings) to 37 s (42 atoms, 80 k-points) on 16 vCPUs, summing to 6.6 min.", "r²SCAN relaxation, 5 runs: from 22 s (21 atoms, 144 k-points, 6 steps) to 45 s (21 atoms, 72 k-points, spin-polarised, 5 steps) on 16 vCPUs (AMD EPYC), summing to 3.0 min.", "r²SCAN single point with band energies, 2 runs (42 atoms, 80 k-points, spin-polarised): 70 s (bands at 47 k-points) and 2.2 min (bands at 91 k-points) on 16 vCPUs (AMD EPYC).", "Together these used 3.5 vCPU-hours."]}}